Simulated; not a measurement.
{"formula": "Mg2CdSnCl8", "space_group": "P2/m", "property": "effective masses", "method": {"name": "r²SCAN+rVV10 without spin–orbit coupling or phonons, as the bare bands' conductivity masses, averaged over each edge's carriers at 300 K", "program": "The DFT code and BoltzTraP2 26.3.1", "known_error": "In our tests against HSE06 with spin–orbit coupling, r²SCAN's mean masses were 8% off for the electrons of 12 semiconductors and 13% off for the holes of nine, which were mostly too light."}, "notes": ["A carrier's mass is the harmonic mean over directions.", "The distance to the next band is the least at one k-point, among the states within 0.1 eV of the edge.", "Coordinates of k are in the reciprocal axes of the conventional cell.", "The remaining notes are on the crystal's structure and ground state.", "The gap of a halide in r²SCAN+rVV10 is typically 25 to 35% too narrow, by our tests."], "values": {"electron_mass_mₑ": 1.0, "electron_masses_by_direction_mₑ": {"at 14° from [10−1]": 0.74, "at 11° from [101]": 1.1, "along b": 1.5}, "electron_density_of_states_mass_mₑ": 1.0, "effective_density_of_conduction_states_at_300_K_per_cm3": 2.5e+19, "conduction_bottom_at": "Γ", "distance_to_the_next_conduction_band_eV": 0.71, "hole_mass_mₑ": 1.1, "hole_masses_by_direction_mₑ": {"at 2° from [10−1]": 0.54, "along b": 1.4, "at 5° from [101]": 13}, "hole_density_of_states_mass_mₑ": 2.4, "effective_density_of_valence_states_at_300_K_per_cm3": 9.3e+19, "valence_top_at": "zone-boundary point k = (0.5, 0.5, 0)", "distance_to_the_next_valence_band_eV": 1.55}, "structure": {"cell": {"a": 5.962, "b": 7.723, "c": 6.293, "beta": 90.44}, "sites": [["Mg", "2i", 0, 0.2432, 0], ["Cd", "1g", 0.5, 0, 0.5], ["Sn", "1h", 0.5, 0.5, 0.5], ["Cl", "2m", 0.2322, 0, 0.8459], ["Cl", "2n", 0.2209, 0.5, 0.8603], ["Cl", "4o", 0.2417, 0.2339, 0.3275]], "relaxed_in": "r²SCAN+rVV10", "starting_structure": "a calculated one from the Alexandria database"}, "ground_state": {"method": "r²SCAN+rVV10", "program": "dft", "energy_above_hull_meV_per_atom": 57, "magnetic_order": "none"}, "run_times": {"this_property": ["r²SCAN+rVV10 single point with band energies, 5 runs (12 atoms, 36 k-points): from 8 s (bands at 65 k-points) to 16 s (bands at 320 k-points) on 16 vCPUs (Intel Xeon), summing to 66 s.", "r²SCAN+rVV10 single point with band energies (12 atoms, 36 k-points, bands at 1 k-point): 18 s on 4 vCPUs (Intel Xeon).", "BoltzTraP2, band interpolation and Boltzmann transport (12 atoms, 2 bands, 578 irreducible k-points): 4 s on 4 vCPUs (Intel Xeon).", "Together these used 19 vCPU-minutes."]}}